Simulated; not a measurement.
{"material": "amorphous SiO₂/largely crystalline HfO₂ with an oxide layer of Pm, at 3.6×10¹⁴ cations/cm²", "family": "thinner and thicker dipole layers between amorphous silica and largely crystalline hafnia", "design": {"dopant": "Pm", "codopant": null, "share": 50, "cations": 4}, "added_cations_1e14_per_cm2": {"Pm": 3.63}, "method": "Learned potentials made this structure. NEP89 quenched the two films, and PET-MAD relaxed them, and then, with every mass set to 25 u, melted the middle of the stack at 5000 K, held it at 3200 K for 4.5 ps, cooled it to 1400 K in 9 ps and then to 100 K, and relaxed it. r²SCAN in our DFT code at 500 eV (PAW, Γ point, dipole correction) then relaxed it for up to 12 steps, towards 0.12 eV/Å. Atoms tagged 0 stayed where the potentials put them, and those tagged 2 moved as one body. The undoped stacks' and crystalline oxides' values were calculated beforehand in our DFT code, with the same PAW files. A threshold shift is the vacuum step of a blank, which is the same stack with a layer of HfO₂, less this stack's. The learned potential is poor for open 4f shells, so it melted La in place of Pm, and only the DFT relaxation tells the two apart. There Pm is trivalent, with its 4f electrons held in the core, so their levels are left out of the gap. The blank's layer has as many cations as this one. What HSE06 adds to the blank is taken from a blank with eight. No cell was tested for whether bonds still join the silica to the hafnia.", "check_against_measurements": "At this dose the method failed its check. With La, Al and Y, mean shifts from the blank were 0.165 V off, where predicting no shift gives 0.166, though the three came out in the measured order. From the stack with no layer, which wasn't the check's zero, they were 0.05 V off. The measured values were interpolated or scaled from other doses, and the other elements and quantities are unchecked at this one. No measured shift was compared for Pm.", "limits": "There is no silicon channel, gate metal or fixed charge, and the layer was put at the interface by hand. The potentials have no explicit long-range electrostatics. PET-MAD's energies favour large dipoles more than r²SCAN's do, so it probably exaggerates differences between layers. The slab's free faces can set its gap. The melt's height is fixed by an assumed volume for each oxide, which the added thickness mostly repeats.", "note": "This is one small glass. Its step scatters from glass to glass by 0.6 to 1.2 V, depending on the layer, so only the mean of many is a prediction. A state's shares are as our DFT code divides it among the atoms, and another division would give other shares.", "caution": "Some of these results are doubtful; see the notes after them.", "zero_of_the_shifts": "The blank only adds HfO₂ to HfO₂, which should shift nothing, yet its vacuum step lies 0.21 ± 0.05 V from that of the stack with no layer, for an unknown cause. So the zero of these shifts is unsure by about that much, and those from the blank were mostly more negative than the measured ones.", "threshold_shift_of_all_cells_V": {"mean": -0.421, "standard_error": 0.082, "cells": 128, "mean_from_the_stack_with_no_layer": -0.207}, "r2SCAN": {"vacuum_step_hafnia_less_silica_eV": -0.992, "slab_gap_eV": 3.636, "highest_filled_state_shares": {"Si": 0.02, "O": 0.94, "Hf": 0.01, "Pm": 0.03}, "lowest_empty_state_shares": {"Si": 0.0, "O": 0.39, "Hf": 0.61, "Pm": 0.0}, "threshold_shift_V": -1.177, "largest_force_left_eV_per_angstrom": 0.097, "dopants": {"Pm": {"effective_coordination_number": 4.53, "oxygen_bond_angstrom": 2.308, "share_of_its_oxygens_on_Si": 0.74, "share_of_its_oxygens_on_Hf": 0.37}}, "Si_O_Si_bridges": 39, "oxygens_on_one_Si": 18, "O_O_bonds": 0}, "structure_from_the_learned_potentials": {"cell_angstrom": [10.5, 10.5, 28.0], "elements": "Si Si O O Si O Si O Si Si O O O O O O Si O O Si O O Si O O O O O Si O O O O Si O O Si Si O O Si O Si Si O O Si Si O O O O O O Si O O O O O O O Si O O Si O Si Si O O Si O O O O O O Hf O Hf O O O Hf O O O O O O O Hf O O Hf O O O Hf O Hf Hf Hf Hf O Hf O Hf Hf O Hf O O O O O Hf O O Hf Hf O O Hf Hf O O O O O O O O O Hf Hf O O O Hf O Hf Hf O Pm O O Pm O Pm O Pm O", "tags": "0101000011100001110111100100111111100110000111000101011000111001111011102221111221112111112212221111212212212112212121122121211112111222112111121111111111", "positions_angstrom": [[4.026, 0.804, 6.042], [7.886, 2.647, 12.083], [7.85, 9.579, 5.196], [8.008, 6.581, 9.657], [6.425, 9.243, 5.954], [7.815, 1.216, 8.41], [9.622, 6.257, 5.871], [5.628, 2.714, 8.689], [4.433, 8.269, 12.001], [2.694, 2.617, 10.594], [1.358, 7.936, 11.248], [0.784, 2.546, 5.351], [5.471, 4.987, 5.402], [0.204, 5.222, 5.171], [9.85, 6.064, 7.49], [4.857, 9.79, 11.874], [7.157, 2.467, 9.184], [1.807, 9.83, 9.323], [6.724, 6.075, 7.463], [7.166, 5.459, 8.882], [10.267, 4.494, 9.61], [3.724, 3.805, 10.169], [10.418, 4.072, 11.165], [9.876, 7.841, 5.524], [8.093, 5.905, 5.362], [3.762, 7.59, 10.62], [2.8, 4.302, 5.29], [1.184, 4.244, 7.364], [7.83, 4.896, 15.22], [7.173, 4.06, 12.228], [1.652, 6.191, 9.192], [2.195, 1.968, 9.196], [7.176, 1.968, 10.714], [4.744, 4.032, 8.957], [5.711, 5.192, 9.618], [3.598, 0.368, 7.575], [8.024, 10.09, 8.319], [2.326, 6.774, 10.615], [3.672, 4.522, 13.871], [4.524, 2.376, 5.886], [1.084, 0.961, 5.654], [5.212, 10.276, 5.57], [9.383, 9.387, 5.766], [8.686, 7.952, 10.2], [9.437, 2.874, 11.579], [3.237, 1.628, 11.677], [1.238, 4.073, 5.752], [2.177, 0.593, 8.364], [4.113, 4.438, 7.543], [0.412, 0.697, 14.977], [6.049, 7.687, 5.555], [5.793, 7.434, 12.303], [2.629, 0.649, 5.173], [7.899, 9.375, 9.776], [4.398, 0.646, 15.429], [6.734, 9.429, 7.556], [9.28, 9.691, 7.371], [1.032, 0.646, 7.242], [7.819, 3.949, 8.847], [1.395, 3.315, 11.35], [2.632, 5.651, 11.717], [10.432, 10.447, 5.073], [4.257, 4.004, 5.985], [4.232, 8.309, 16.016], [8.757, 3.648, 14.761], [0.732, 9.173, 10.367], [10.119, 8.284, 9.531], [0.467, 5.274, 8.384], [3.23, 8.662, 14.804], [8.641, 8.004, 11.779], [0.2, 10.249, 11.415], [6.55, 6.152, 5.869], [5.385, 9.849, 22.115], [7.851, 8.43, 20.773], [2.835, 9.972, 22.229], [0.519, 1.633, 17.329], [1.131, 6.073, 14.716], [0.112, 1.289, 20.198], [4.621, 3.915, 15.556], [10.358, 10.0, 22.272], [9.687, 1.426, 21.919], [9.762, 9.485, 16.916], [10.46, 8.178, 20.107], [10.095, 6.737, 17.587], [9.454, 4.763, 21.786], [3.449, 10.276, 14.407], [2.809, 3.022, 18.749], [7.997, 6.582, 19.036], [8.414, 6.276, 14.64], [0.1, 4.866, 20.085], [2.946, 6.63, 22.156], [7.875, 4.578, 20.602], [9.359, 1.234, 18.383], [0.45, 3.089, 22.065], [8.32, 6.455, 22.247], [6.606, 10.034, 20.546], [6.235, 4.76, 14.783], [1.416, 9.966, 18.62], [5.224, 4.994, 20.11], [1.747, 4.791, 13.354], [5.415, 1.374, 20.31], [8.974, 8.256, 18.417], [4.09, 8.312, 21.667], [1.78, 3.085, 20.54], [7.835, 10.087, 15.93], [2.603, 8.339, 20.253], [1.491, 10.036, 20.622], [2.18, 6.292, 18.452], [4.142, 1.126, 21.92], [1.172, 10.263, 16.681], [5.05, 6.359, 17.824], [9.512, 8.105, 21.824], [0.26, 6.515, 22.128], [5.458, 8.12, 19.962], [2.68, 4.877, 20.312], [7.259, 8.472, 17.139], [5.668, 1.816, 22.927], [1.204, 5.826, 16.725], [5.263, 10.202, 18.596], [8.537, 3.035, 22.628], [6.816, 6.404, 20.729], [4.213, 1.565, 18.468], [7.926, 0.945, 21.198], [8.317, 9.336, 14.243], [4.209, 5.013, 21.821], [3.814, 4.959, 18.452], [10.488, 5.277, 12.225], [3.413, 0.679, 16.785], [1.718, 8.645, 15.421], [3.366, 3.09, 21.99], [8.222, 10.164, 18.956], [8.553, 1.387, 16.465], [7.788, 4.871, 16.848], [5.438, 6.842, 22.103], [2.62, 1.221, 20.398], [1.573, 6.54, 20.558], [10.189, 2.561, 15.598], [8.728, 2.957, 18.851], [5.898, 4.368, 22.607], [5.005, 3.14, 17.522], [5.336, 8.296, 17.713], [5.875, 0.039, 15.665], [9.003, 4.883, 18.344], [6.727, 2.883, 21.688], [3.056, 4.806, 16.515], [9.862, 7.543, 13.69], [1.05, 3.088, 14.145], [0.062, 4.23, 16.948], [1.472, 0.96, 12.954], [3.436, 7.96, 13.345], [7.099, 9.946, 12.249], [7.803, 1.444, 13.12], [5.323, 5.243, 12.329], [4.483, 2.116, 14.825]]}, "structure_after_r2SCAN": {"cell_angstrom": [10.5, 10.5, 28.0], "elements": "Si Si O O Si O Si O Si Si O O O O O O Si O O Si O O Si O O O O O Si O O O O Si O O Si Si O O Si O Si Si O O Si Si O O O O O O Si O O O O O O O Si O O Si O Si Si O O Si O O O O O O Hf O Hf O O O Hf O O O O O O O Hf O O Hf O O O Hf O Hf Hf Hf Hf O Hf O Hf Hf O Hf O O O O O Hf O O Hf Hf O O Hf Hf O O O O O O O O O Hf Hf O O O Hf O Hf Hf O Pm O O Pm O Pm O Pm O", "tags": "0101000011100001110111100100111111100110000111000101011000111001111011102221111221112111112212221111212212212112212121122121211112111222112111121111111111", "positions_angstrom": [[4.026, 0.804, 6.042], [7.772, 2.598, 12.064], [7.85, 9.579, 5.196], [8.031, 6.594, 9.635], [6.425, 9.243, 5.954], [7.815, 1.216, 8.41], [9.622, 6.257, 5.871], [5.628, 2.714, 8.689], [4.437, 8.119, 11.992], [2.65, 2.614, 10.593], [1.332, 7.933, 11.257], [0.784, 2.546, 5.351], [5.471, 4.987, 5.402], [0.204, 5.222, 5.171], [9.85, 6.064, 7.49], [4.943, 9.623, 11.912], [7.144, 2.453, 9.193], [1.829, 9.832, 9.329], [6.724, 6.075, 7.463], [7.147, 5.468, 8.899], [10.253, 4.446, 9.566], [3.698, 3.804, 10.171], [10.32, 4.021, 11.117], [9.876, 7.841, 5.524], [8.093, 5.905, 5.362], [3.722, 7.54, 10.586], [2.8, 4.302, 5.29], [1.184, 4.244, 7.364], [7.582, 4.782, 15.101], [7.013, 3.986, 12.133], [1.612, 6.205, 9.177], [2.184, 1.975, 9.184], [7.118, 1.864, 10.696], [4.734, 4.028, 8.96], [5.682, 5.202, 9.624], [3.598, 0.368, 7.575], [8.024, 10.09, 8.319], [2.277, 6.764, 10.609], [3.478, 4.462, 13.8], [4.524, 2.376, 5.886], [1.084, 0.961, 5.654], [5.212, 10.276, 5.57], [9.383, 9.387, 5.766], [8.692, 7.967, 10.188], [9.319, 2.849, 11.54], [3.227, 1.657, 11.686], [1.238, 4.073, 5.752], [2.177, 0.593, 8.364], [4.113, 4.438, 7.543], [0.208, 0.619, 14.845], [6.049, 7.687, 5.555], [5.691, 7.154, 12.289], [2.629, 0.649, 5.173], [7.876, 9.381, 9.781], [4.123, 0.565, 15.336], [6.734, 9.429, 7.556], [9.28, 9.691, 7.371], [1.032, 0.646, 7.242], [7.795, 3.95, 8.894], [1.306, 3.261, 11.34], [2.522, 5.609, 11.69], [10.432, 10.447, 5.073], [4.257, 4.004, 5.985], [3.916, 8.276, 15.947], [8.542, 3.568, 14.621], [0.764, 9.208, 10.404], [10.121, 8.364, 9.556], [0.467, 5.274, 8.384], [2.978, 8.588, 14.673], [8.624, 8.036, 11.765], [0.303, 10.316, 11.455], [6.55, 6.152, 5.869], [5.056, 9.751, 21.993], [7.522, 8.332, 20.651], [2.506, 9.875, 22.107], [0.24, 1.508, 17.206], [0.856, 6.03, 14.657], [-0.2, 1.204, 20.09], [4.38, 3.838, 15.474], [10.029, 9.902, 22.15], [9.358, 1.328, 21.797], [9.472, 9.32, 16.737], [10.132, 8.066, 19.991], [9.796, 6.6, 17.5], [9.125, 4.666, 21.664], [3.197, 10.209, 14.276], [2.513, 2.921, 18.64], [7.663, 6.48, 18.904], [8.177, 6.188, 14.624], [-0.232, 4.77, 19.962], [2.617, 6.532, 22.034], [7.546, 4.48, 20.48], [9.081, 1.142, 18.272], [0.121, 2.991, 21.943], [7.99, 6.358, 22.124], [6.277, 9.936, 20.424], [6.002, 4.624, 14.627], [1.056, 9.865, 18.502], [4.902, 4.88, 19.995], [1.561, 4.774, 13.311], [5.085, 1.276, 20.188], [8.67, 8.132, 18.28], [3.761, 8.214, 21.545], [1.451, 2.987, 20.418], [7.557, 9.989, 15.819], [2.274, 8.241, 20.131], [1.162, 9.938, 20.5], [1.879, 6.193, 18.336], [3.813, 1.028, 21.798], [0.856, 10.134, 16.536], [4.75, 6.238, 17.688], [9.183, 8.007, 21.702], [-0.07, 6.418, 22.006], [5.116, 7.995, 19.838], [2.351, 4.779, 20.19], [6.956, 8.378, 17.032], [5.338, 1.718, 22.805], [0.892, 5.668, 16.64], [4.987, 10.084, 18.517], [8.208, 2.938, 22.506], [6.487, 6.306, 20.607], [3.907, 1.464, 18.356], [7.596, 0.848, 21.076], [8.066, 9.22, 14.15], [3.88, 4.915, 21.699], [3.504, 4.857, 18.345], [10.351, 5.248, 12.159], [3.133, 0.557, 16.684], [1.433, 8.582, 15.197], [3.037, 2.992, 21.868], [7.959, 10.062, 18.822], [8.305, 1.277, 16.343], [7.482, 4.691, 16.728], [5.109, 6.744, 21.981], [2.291, 1.123, 20.276], [1.244, 6.442, 20.436], [9.945, 2.45, 15.469], [8.394, 2.832, 18.771], [5.569, 4.271, 22.485], [4.722, 3.023, 17.425], [5.047, 8.181, 17.611], [5.603, -0.014, 15.572], [8.669, 4.762, 18.239], [6.398, 2.785, 21.566], [2.756, 4.681, 16.41], [9.603, 7.455, 13.717], [0.884, 3.047, 14.095], [-0.251, 4.086, 16.878], [1.474, 1.019, 12.974], [3.356, 7.859, 13.28], [7.119, 9.938, 12.145], [7.688, 1.388, 13.1], [5.126, 5.055, 12.277], [4.141, 2.046, 14.747]]}, "notes_on_the_results": {"known_limit": "Where our DFT code holds a lanthanide's 4f shell in the core, it uses pslibrary's PAW files with an added f projector. That projector was set by agreement with VASP, so a repeat in VASP isn't wholly independent. "}, "run_times": ["melt and quench of 2 cells with the learned potential PET-MAD, 64 runs (154 atoms): 2,827 to 5,290 s each on 4 vCPUs (AMD EPYC).", "r²SCAN relaxation in our DFT code, 128 runs (154 atoms): 116 to 854 s each on 16 vCPUs (AMD EPYC, Intel Xeon).", "HSE06 single point in our DFT code, 4 runs (154 atoms): 492 to 603 s each on 16 vCPUs (AMD EPYC)."]}